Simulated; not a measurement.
{"material": "amorphous Fe₆₈B₁₆Ni₁₀Mo₄Si₂", "nominal_atomic_percent": {"B": 16.0, "Fe": 68.0, "Mo": 4.0, "Ni": 10.0, "Si": 2.0}, "how_its_cells_were_made": "The learned potential PET-OMat-S 1.0 cooled 4 melts of about 100 atoms (starting temperature 2500 to 2800 K) at 69 to 76 K/ps, with its pressure corrected to DFT's, to 45% of their starting temperature, and then to 300 K in a few ps. VASP, in r²SCAN at one k-point, with collinear spin from a ferromagnetic start, then relaxed each glass's atoms and volume at 0 K. So fast a quench leaves more disorder than a real glass has, and the composition may really crystallise or unmix.", "cell": "Number 1 of 4. One cell's values scatter about the glass's.", "atoms_in_the_cell": {"B": 16, "Fe": 68, "Mo": 4, "Ni": 10, "Si": 2}, "structure": {"method": "A learned potential's quench, relaxed in r²SCAN by VASP.", "cubic_cell_side_angstrom": 10.299, "positions_angstrom": {"B": [[7.51, 3.58, 5.67], [6.77, 6.61, 5.02], [5.96, 1.13, 1.59], [4.17, 8.47, 0.77], [0.06, 1.33, 7.39], [3.73, 5.12, 8.9], [9.96, 7.67, 2.04], [9.3, 7.45, 6.59], [0.37, 4.53, 6.37], [5.58, 0.55, 7.91], [1.01, 1.88, 8.77], [6.97, 8.01, 9.23], [2.59, 1.09, 5.58], [9.82, 1.2, 0.47], [9.15, 4.37, 9.6], [7.5, 1.77, 5.56]], "Fe": [[8.34, 9.12, 2.73], [2.87, 4.57, 0.79], [7.36, 6.86, 7.19], [5.06, 6.82, 8.17], [6.27, 9.43, 1.28], [0.69, 3.02, 0.14], [6.21, 7.5, 3.09], [2.23, 9.27, 5.64], [5.09, 5.07, 0.13], [4.64, 5.84, 4.59], [1.91, 5.52, 7.71], [5.2, 9.27, 9.38], [9.82, 6.09, 8.14], [4.18, 1.82, 6.74], [5.29, 8.18, 5.4], [6.74, 2.31, 7.43], [2.65, 3.23, 8.91], [8.13, 0.99, 1.76], [0.38, 6.21, 3.6], [2.05, 5.22, 5.36], [0.59, 1.11, 5.13], [1.81, 0.94, 0.37], [0.03, 9.72, 1.41], [0.15, 1.62, 2.55], [5.74, 7.25, 0.38], [8.86, 3.15, 1.11], [0.34, 8.88, 3.84], [8.71, 0.28, 4.63], [1.99, 0.47, 7.54], [8.14, 7.76, 0.8], [4.68, 4.16, 2.68], [1.53, 6.58, 1.61], [2.28, 8.81, 1.56], [9.32, 2.74, 6.25], [6.65, 9.08, 7.54], [6.94, 5.49, 1.62], [4.11, 9.42, 7.2], [1.69, 2.81, 6.62], [0.72, 4.27, 2.01], [1.55, 8.13, 7.94], [6.74, 4.83, 3.94], [8.41, 6.83, 3.28], [4.05, 0.26, 1.04], [3.91, 1.11, 9.0], [0.33, 7.84, 10.13], [0.53, 3.58, 4.36], [6.63, 2.98, 2.13], [2.61, 5.01, 3.19], [6.53, 0.48, 3.6], [7.89, 8.42, 5.33], [7.57, 5.99, 9.47], [0.14, 10.2, 9.05], [8.9, 8.38, 8.36], [6.38, 1.24, 9.79], [3.11, 2.9, 4.53], [5.65, 2.81, 4.9], [4.1, 6.66, 1.98], [7.07, 3.6, 9.92], [8.26, 9.96, 10.02], [6.18, 5.0, 6.37], [10.22, 9.44, 6.51], [8.39, 2.57, 3.88], [8.88, 2.09, 9.05], [8.07, 4.31, 7.73], [0.21, 3.73, 8.21], [2.23, 0.34, 3.33], [8.41, 0.52, 7.17], [9.42, 5.81, 0.99]], "Mo": [[4.46, 2.66, 0.6], [3.9, 4.4, 6.73], [2.69, 7.54, 3.98], [8.87, 5.5, 5.47]], "Ni": [[2.73, 9.29, 9.54], [4.53, 1.62, 2.98], [0.81, 7.15, 5.86], [6.16, 0.36, 5.94], [3.29, 7.1, 6.43], [2.4, 2.59, 2.22], [8.91, 4.54, 2.97], [4.42, 9.12, 2.94], [5.11, 3.45, 8.58], [3.09, 6.86, 9.9]], "Si": [[4.25, 0.15, 4.78], [1.03, 5.38, 9.87]]}}, "density": {"method": "The volume that VASP's r²SCAN gave after the learned potential's quench.", "known_error": "Against 31 measured amorphous metals it was 3% high on average, and its root-mean-square error in a change was 9%.", "g_per_cm3": 7.6}}